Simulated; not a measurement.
{"formula": "Rb2LiNpCl6", "space_group": "C2/m", "property": "relaxed structure and formation energy", "method": {"name": "r²SCAN+U (U = 1 eV on Np)", "program": "dft", "known_error": "On 18 oxides and halides of Np and Pu in our tests, each left out of the fit of its elements' energies, it missed measured formation enthalpies by 0.04 eV per atom on average, but, partly against estimated enthalpies, it put some halides 0.05 to 0.27 too low."}, "notes": ["A learned potential took the relaxation's first steps, and DFT finished it. No distortion of lower symmetry was looked for, except any that an order of spins or orbitals brings, so the crystal may be unstable against one.", "The values with spin–orbit coupling rest on a further run, with no atom moved and the spins started along c. All the others leave it out.", "The hull is built from a list of measured and predicted phases of these elements, in the same method. Most of those were relaxed by a learned potential and then loosely by DFT, which in a few left the potential's cell as it was.", "The energies of the metals with a U, and of O₂, F₂ and Cl₂, each have a shift that is fitted to measured formation enthalpies.", "In our tests on halides, partly against estimated enthalpies, the method favoured trivalent Np too much, by up to 0.25 eV per atom, which bears on the energy above the hull.", "A label such as Cl1 counts that element's sites, in the structure's order.", "The formation energy is relative to bcc Rb, bcc Li, Np's fitted energy and Cl₂'s fitted energy.", "Our list of phases has no other structure of this formula, so none was compared.", "The moments on neptunium are the spins alone, without the orbital moment, which opposes the spin and is usually as large or larger. The real moments on neptunium, and their order, may be quite different, or they may vanish.", "Neptunium has no stable isotope, so this crystal is radioactive.", "The formation energy isn't corrected for spin–orbit coupling.", "In our tests on NpO₂ and PuO₂, the gap in r²SCAN+U was 0.9 to 1.4 eV too narrow (against the measured gaps in McCleskey et al., J. Appl. Phys. 113, 013515, 2013).", "With spin–orbit coupling a gap in r²SCAN+U is usually too narrow, so it needn't be nearer the real one than the gap without.", "r²SCAN+U can choose the wrong magnetic order, or give one to a crystal that really has none."], "caution": "Some of these results are doubtful; see the notes after them.", "values": {"formation_energy_eV_per_atom": -2.29, "energy_above_hull_meV_per_atom": 37, "band_gap_eV": 2.82, "gap_is_direct": true, "least_direct_gap_eV": 2.82, "density_g_per_cm3": 3.58, "volume_Å3_per_atom": 29.14, "magnetic_order": "ferromagnetic", "kind_of_order_is_decided_in_this_method": false, "net_moment_μB_per_formula_unit": 4.0, "band_gap_with_spin_orbit_eV": 2.58, "dimensions_of_bonding": 3, "is_polar": false, "nearest_neighbours_Å": {"Li–Cl": 2.57, "Np–Cl": 2.74, "Rb–Cl": 3.31}, "neighbours": {"Rb": "11 Cl at 3.31 to 4.00 Å [1 more Cl at 4.18 Å]", "Li": "6 Cl (2 at 2.57 and 4 at 2.60 Å) [LiCl₆ octahedron]", "Np": "6 Cl at 2.74 Å [NpCl₆ octahedron]", "Cl1": "1 Li at 2.57 Å, 1 Np at 2.74 Å and 3 Rb (1 at 3.31 and 2 at 3.76 Å)", "Cl2": "1 Li at 2.60 Å, 1 Np at 2.74 Å and 4 Rb (2 at 3.44 to 3.45 and 2 at 3.99 to 4.00 Å)"}, "lowest_mixture_of_other_formulas": [{"formula": "Rb2NpCl5", "space_group": "Pnma", "share_of_atoms": 0.8, "formation_energy_eV_per_atom": -2.394, "structure_is_by_analogy": true}, {"formula": "LiCl", "space_group": "Fm-3m", "share_of_atoms": 0.2, "formation_energy_eV_per_atom": -2.059, "structure_is_from": "the Materials Project"}], "energy_above_that_mixture_meV_per_atom": 37}, "structure": {"cell": {"a": 12.847, "b": 7.451, "c": 7.492, "beta": 125.65}, "sites": [["Rb", "4i", 0.2505, 0, 0.7574], ["Li", "2a", 0, 0, 0], ["Np", "2d", 0, 0.5, 0.5], ["Cl", "4i", 0.2418, 0, 0.3064], ["Cl", "8j", 0.0343, 0.2421, 0.7897]], "relaxed_in": "r²SCAN+U (U = 1 eV on Np)", "before_relaxation": {"source": "a calculated one from the Alexandria database", "space_group": "Fm-3m", "cell": {"a": 10.617}, "sites": [["Rb", "8c", 0.25, 0.25, 0.25], ["Li", "4a", 0, 0, 0], ["Np", "4b", 0.5, 0.5, 0.5], ["Cl", "24e", 0.2443, 0, 0]]}}, "notes_on_the_results": {"notes": ["The crystal's relaxation moved far from the starting structure.", "The crystal's relaxation began in space group Fm-3m with 10 atoms in the primitive cell, and didn't keep that symmetry.", "Through its 6 Cl, Li shares corners with 6 Np. Through its 6 Cl, Np shares corners with 6 Li. That count leaves out Rb.", "The magnetic order is undecided, since the lowest states are too close to rank with confidence. The spins lie 7.4 Å or more apart and hardly couple, so they would be paramagnetic at all but the lowest temperatures.", "Occupations of the f shells' natural orbitals, out of 1 for each spin, with U = 1 eV on Np: Np, majority 1.00 × 4, 0.04, 0.03, 0.01 and minority 0.04 × 2, 0.03, 0.01 × 3, 0.00. These 5f orbitals are found without spin–orbit coupling, which would mix them, so the real states are combinations of them.", "The electrons with a U may settle in several states, and this is the lowest that a search found in this cell. The orbitals with a U have less symmetry than the starting structure, and the atoms were free to follow. An order of f orbitals can distort a crystal far more here than it really does.", "The band gap is direct, at the zone-boundary point k = (1, 0, −0.5). Both edges of the gap belong to the majority spin. The valence bands are as high at the zone-boundary point k = (0, 0, 0.5), to within 0.01 eV. Here k is in the reciprocal axes of the conventional cell."]}, "run_times": {"relaxation_and_ground_state": ["The learned potential PET-OMat, first guess at the structure, which DFT may not use (10 atoms): 8 s on 4 vCPUs (AMD EPYC).", "r²SCAN+U single point, 14 runs (spin-polarised): from 18 s (10 atoms, 16 k-points, light settings) to 58 s (20 atoms, 15 k-points, light settings) on 4 vCPUs (Intel Xeon), summing to 7.6 min.", "r²SCAN+U single point, 5 runs (spin-polarised): from 18 s (20 atoms, 18 k-points, light settings) to 32 s (20 atoms, 64 k-points) on 16 vCPUs (Intel Xeon), summing to 2.0 min.", "r²SCAN+U search for the lowest filling of the orbitals, 3 runs (10 atoms, 2×2×2 k-mesh, spin-polarised, light settings): 18 s to 2.3 min each on 4 vCPUs (Intel Xeon), summing to 3.8 min.", "r²SCAN+U relaxation, 3 runs (10 atoms, 3×3×3 k-mesh, spin-polarised): from 38 s (2 steps) to 13 min (29 steps) on 4 vCPUs (Intel Xeon), summing to 15 min.", "r²SCAN+U single point with band energies, 2 runs (10 atoms, 128 k-points, spin-polarised): 40 s (bands at 37 k-points) and 57 s (bands at 77 k-points) on 16 vCPUs (Intel Xeon).", "r²SCAN+U single point with band energies (10 atoms, 24 k-points, bands at 17 k-points, spin-polarised): 40 s on 4 vCPUs (Intel Xeon).", "r²SCAN+U+SOC single point with band energies, 2 runs (10 atoms, 24 k-points): 52 s (bands at 17 k-points) and 3.6 min (with a search for the band edges over many further k-points) on 16 vCPUs (Intel Xeon).", "Together these used 4.0 vCPU-hours."]}}